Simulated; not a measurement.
{"formula": "RaLaCrTiO6", "space_group": "F-43m", "property": "band gap", "method": {"name": "HSE06, without phonons or spin–orbit coupling, but for the values that name the coupling", "program": "dft", "known_error": "In our tests on 44 magnetic insulators of 3d metals, HSE06 missed the measured gap, mostly an edge of absorption, by 0.7 eV on average, and was usually too wide."}, "notes": ["Whether the gap is direct is judged in the zone of the magnetic cell, which is twice as large as the crystal's primitive cell and folds its bands.", "Excitations within a partly filled d shell can absorb light far below this gap.", "That is with the moments along c, and is only an estimate, since a magnet's band edges may be other states in the two methods.", "The remaining notes are on the crystal's structure and ground state.", "Nearly all the compounds of Ra from which the hull is built are copies of like elements' compounds, so a missing competing phase is likelier than usual.", "r²SCAN+U can choose the wrong magnetic order, or give one to a crystal that really has none."], "values": {"band_gap_eV": 3.38, "gap_type": "indirect", "least_direct_gap_eV": 3.53, "band_gap_with_spin_orbit_eV": 3.38, "sizes_of_the_largest_moments_within_atomic_spheres_μB": {"Cr": 2.42}}, "structure": {"cell": {"a": 7.941}, "sites": [["Ra", "4a", 0, 0, 0], ["La", "4b", 0.5, 0.5, 0.5], ["Cr", "4c", 0.25, 0.25, 0.25], ["Ti", "4d", 0.75, 0.75, 0.75], ["O", "24g", 0.5019, 0.25, 0.25]], "relaxed_in": "r²SCAN+U (U = 1 eV on Cr and 1.4 eV on Ti)", "starting_structure": "a guess, made by putting other elements into another crystal's structure, with its cell estimated from like compounds, by learned potentials and a fit to DFT's volumes"}, "ground_state": {"method": "r²SCAN+U", "program": "dft", "energy_above_hull_meV_per_atom": 64, "band_gap_eV": 2.2, "band_gap_with_spin_orbit_eV": 2.2, "magnetic_order": "antiferromagnetic"}, "notes_on_the_results": {"notes": ["Spin–orbit coupling doesn't change the gap in r²SCAN+U on this structure, and so is taken not to change HSE06's."]}, "run_times": {"this_property": ["HSE06 single point with band energies (20 atoms, 32 k-points, bands at 1 k-point, spin-polarised): 36 s on 32 vCPUs (Intel Xeon)."]}}